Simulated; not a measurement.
{"formula": "CaSiO3", "space_group": "P2_1/m", "property": "band gap", "method": {"name": "HSE06, without phonons or spin–orbit coupling, but for the values that name the coupling", "program": "dft"}, "notes": ["Coordinates of k are in the reciprocal axes of the conventional cell."], "caution": "The crystal's structure or ground state is in some doubt; see the notes after the results.", "structure": {"cell": {"a": 7.03, "b": 6.972, "c": 8.078, "beta": 97.02}, "sites": [["Ca", "2e", 0.0098, 0.25, 0.0105], ["Ca", "2e", 0.0943, 0.25, 0.6248], ["Ca", "2e", 0.6379, 0.25, 0.2958], ["Si", "2e", 0.5165, 0.25, 0.8616], ["Si", "4f", 0.2452, 0.0185, 0.3263], ["O", "2e", 0.2929, 0.25, 0.8767], ["O", "2e", 0.2988, 0.25, 0.3376], ["O", "2e", 0.6715, 0.25, 0.0242], ["O", "4f", 0.059, 0.517, 0.1944], ["O", "4f", 0.2051, 0.5462, 0.5085], ["O", "4f", 0.4414, 0.5634, 0.2611]], "relaxed_in": "r²SCAN", "starting_structure": "a calculated one from the Open Quantum Materials Database"}, "values": {"band_gap_eV": 6.26, "gap_type": "indirect", "valence_top_at": "zone-boundary point k = (0.5, 0, 0)", "conduction_bottom_at": "Γ", "least_direct_gap_eV": 6.38, "least_direct_gap_at": "Γ", "band_gap_with_spin_orbit_eV": 6.26}, "ground_state": {"method": "r²SCAN", "program": "dft", "energy_above_hull_meV_per_atom": 56, "band_gap_eV": 5.17, "magnetic_order": "none"}, "notes_on_the_results": {"notes": ["Spin–orbit coupling doesn't change the gap in r²SCAN on this structure, and so is taken not to change HSE06's.", "The remaining notes are on the crystal's structure and ground state.", "The crystal's relaxation began in space group P-1 with 30 atoms in the primitive cell, and ended within 0.03 Å of the higher symmetry of space group P2_1/m.", "The crystal lies 56 meV per atom above another structure of this formula, a measured one (COD 9005777) in space group P-1."], "on_the_method": {"known_error": "In our tests on 19 crystals other than halides to which it gave over 6 eV, HSE06 missed the measured gap, mostly an edge of absorption, by 0.65 eV on average, and was usually too narrow."}}, "run_times": {"this_property": ["HSE06 single point with band energies (30 atoms, 18 k-points, bands at 7 k-points): 44 s on 16 vCPUs (AMD EPYC).", "r²SCAN+SOC single point with band energies (30 atoms, 30 k-points, with a search for the band edges over many further k-points): 39 s on 16 vCPUs (AMD EPYC).", "Together these used 22 vCPU-minutes.", "Of these, the runs added for a study of the band edges with spin–orbit coupling (methods run: r²SCAN+SOC) used 10 vCPU-minutes.", "A calculation may also rest on runs that weren't added for it."]}}